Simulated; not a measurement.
{"formula": "V3GaAl", "space_group": "C2/m", "property": "relaxed structure and formation energy", "method": {"name": "r²SCAN", "program": "dft", "known_error": "On magnetic metals in our tests, it missed measured formation enthalpies by 0.08 eV per atom and volumes by 2% on average. Its competing phases and elements may have used any of our builds. Put on one zero, their energies agreed within 0.13 meV per atom in nine of ten, but about one magnetic run in fifty ended in another state."}, "notes": ["A learned potential took the relaxation's first steps, and DFT finished it. No distortion of lower symmetry was looked for, except any that an order of spins or orbitals brings, so the crystal may be unstable against one.", "In our tests the cohesive energies of 22 transition metals missed by 0.4 eV per atom on average, and a compound carries its elements' errors in proportion.", "The states at the Fermi level are averaged over about 0.1 eV.", "A label such as V1 counts that element's sites, in the structure's order.", "The formation energy is relative to bcc V, α-Ga and fcc Al.", "Our list of phases has no other structure of this formula, so none was compared.", "r²SCAN can give a metal moments that are too large, or that the real one lacks, and can choose the wrong order.", "r²SCAN's large moments on V made several metals' volumes over 5% too large in our tests."], "structure": {"cell": {"a": 12.328, "b": 4.46, "c": 5.312, "beta": 100.33}, "sites": [["V", "4i", 0.0051, 0, 0.2555], ["V", "4i", 0.2051, 0, 0.5734], ["V", "4i", 0.4049, 0, 0.8624], ["Ga", "4i", 0.4026, 0, 0.3691], ["Al", "4i", 0.2009, 0, 0.0766]], "relaxed_in": "r²SCAN", "before_relaxation": {"source": "a calculated one from the Alexandria database", "space_group": "C2/m", "cell": {"a": 12.441, "b": 4.367, "c": 5.304, "beta": 102.43}, "sites": [["V", "4i", 0.0086, 0, 0.2483], ["V", "4i", 0.2082, 0, 0.566], ["V", "4i", 0.4066, 0, 0.8575], ["Ga", "4i", 0.4024, 0, 0.3627], ["Al", "4i", 0.1994, 0, 0.0672]]}}, "values": {"formation_energy_eV_per_atom": -0.258, "energy_above_hull_meV_per_atom": 53, "cohesive_energy_eV_per_atom": 4.35, "band_gap_eV": 0.0, "states_at_fermi_level_per_eV_per_atom": 0.59, "unenhanced_sommerfeld_coefficient_mJ_per_K2_per_mol_of_atoms": 1.4, "density_g_per_cm3": 5.77, "volume_Å3_per_atom": 14.37, "magnetic_order": "antiferromagnetic", "kind_of_order_is_decided_in_this_method": true, "net_moment_μB_per_formula_unit": 0.0, "dimensions_of_bonding": 3, "is_polar": false, "nearest_neighbours_Å": {"V–V": 2.53, "Ga–Ga": 2.55, "V–Al": 2.63}, "neighbours": {"V1": "8 V at 2.62 to 3.15 Å, 4 Ga (2 at 2.68 and 2 at 3.07 Å) and 2 Al at 2.75 and 2.82 Å", "V2": "4 Al (1 at 2.63, 1 at 2.68 and 2 at 3.00 Å), 3 Ga (2 at 2.64 and 1 at 2.84 Å) and 7 V (5 at 2.66 to 2.90 and 2 at 3.32 Å)", "V3": "8 V (4 at 2.53 to 2.66 and 4 at 3.15 to 3.32 Å), 3 Ga (1 at 2.62, 1 at 2.70 and 1 at 2.86 Å) and 3 Al (2 at 2.63 and 1 at 2.94 Å)", "Ga": "1 Ga at 2.55 Å, 10 V at 2.62 to 3.07 Å and 1 Al at 2.69 Å", "Al": "9 V at 2.63 to 3.00 Å, 1 Ga at 2.69 Å and 2 Al at 2.73 Å"}, "lowest_mixture_of_other_formulas": [{"formula": "VAl", "space_group": "P2_1/m", "share_of_atoms": 0.4, "formation_energy_eV_per_atom": -0.351, "structure_is_from": "OQMD"}, {"formula": "V3Ga", "space_group": "Fm-3m", "share_of_atoms": 0.4, "formation_energy_eV_per_atom": -0.278, "structure_is_from": "our own calculations"}, {"formula": "VGa", "space_group": "P4/mmm", "share_of_atoms": 0.2, "formation_energy_eV_per_atom": -0.301, "structure_is_by_analogy": true}], "energy_above_that_mixture_meV_per_atom": 53}, "notes_on_the_results": {"notes": ["The hull is built from a list of measured and predicted phases of these elements, in the same method. Most of those were relaxed by a learned potential and then loosely by DFT, which in a few left the potential's cell as it was. Where a further search of such a phase's structure and magnetic order ended lower and lowers the hull, that result counts."]}, "run_times": {"relaxation_and_ground_state": ["The learned potential PET-OMat, first guess at the structure, which DFT may not use (10 atoms): 8 s on 4 vCPUs (AMD EPYC).", "r²SCAN single point, 3 runs (10 atoms): from 11 s (360 k-points, light settings) to 22 s (75 k-points, spin-polarised) on 4 vCPUs (AMD EPYC), summing to 47 s.", "r²SCAN single point, 52 runs (spin-polarised): from 9 s (10 atoms, 324 k-points, light settings) to 66 s (20 atoms, 192 k-points, light settings) on 16 vCPUs (AMD EPYC), summing to 21 min.", "r²SCAN relaxation, 3 runs (spin-polarised): from 20 s (10 atoms, 280 k-points, 5 steps) to 34 s (20 atoms, 144 k-points, 8 steps) on 16 vCPUs (AMD EPYC), summing to 87 s.", "r²SCAN single point with band energies (20 atoms, 300 k-points, bands at 225 k-points, spin-polarised): 86 s on 16 vCPUs (AMD EPYC).", "Together these used 6.4 vCPU-hours."]}}